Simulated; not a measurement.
{"formula": "CaCoC", "space_group": "P-1", "property": "plasma frequency and Fermi velocity", "method": {"name": "r²SCAN", "program": "The DFT code and BoltzTraP2 26.3.1", "known_error": "In our tests on 28 metals, its plasma frequencies missed the measured ones by 13% in the median and were mostly too high, most of all in the magnets Fe and FeSn, at 1.7 and 2.6 times the measured."}, "notes": ["BoltzTraP2 interpolated the bands from 9684 irreducible k-points. The sums over the Fermi surface are at 300 K, without spin–orbit coupling. The plasma frequency is Drude's, unscreened. All electrons are taken to have one mean free path λ, which isn't calculated. Correlations that make electrons heavier are left out.", "These are the figures of the magnetic order that is given, and can change much with that order.", "The remaining notes are on the crystal's structure and ground state.", "r²SCAN puts the magnetic metals Cr, Fe and Co too low in energy beside many of their compounds, so one that has been made can seem unstable, most of all where that element is among its competing phases."], "caution": "The crystal's structure or ground state is in some doubt; see the notes after the results.", "values": {"plasma_frequency_eV": 2.5, "rms_fermi_velocity_1e5_m_per_s": 2.62, "resistivity_times_mean_free_path_1e-16_ohm_m2": 23.8, "lowest_plasma_frequency_eV": 1.12, "highest_plasma_frequency_eV": 3.98, "resistivity_times_mean_free_path_along_best_axis_1e-16_ohm_m2": 10.6, "resistivity_times_mean_free_path_along_worst_axis_1e-16_ohm_m2": 75.0, "spin_polarisation_of_current_percent": 27}, "structure": {"cell": {"a": 3.583, "b": 4.986, "c": 5.617, "alpha": 70.5, "beta": 80.37, "gamma": 89.53}, "sites": [["Ca", "2i", 0.2189, 0.3218, 0.3133], ["Co", "2i", 0.2861, 0.103, 0.8605], ["C", "2i", 0.1968, 0.8552, 0.2053]], "relaxed_in": "r²SCAN", "starting_structure": "a calculated one from the Open Quantum Materials Database"}, "ground_state": {"method": "r²SCAN", "program": "dft", "energy_above_hull_meV_per_atom": 94, "magnetic_order": "ferromagnetic", "kind_of_order_is_decided_in_this_method": false}, "notes_on_the_results": {"notes": ["The plasma frequency is 3.98 eV along a, 1.30 along b and 1.12 normal to the ab plane, with a root mean square of 2.50.", "The resistivity times λ is 10.6 × 10⁻¹⁶ Ω m² along a, 55.1 at 3° from b and 75.0 at 3° from the normal to the ab plane, with a harmonic mean of 23.8.", "The mean plasma frequency is 1.99 eV for the majority spin and 1.51 eV for the minority spin, which add in squares. In these sums the two spins have 0.47 and 0.07 states per eV and atom, with root-mean-square velocities of 2.23 and 4.51 × 10⁵ m/s. With one relaxation time, the current's spin polarisation is 27%, in favour of the majority spin.", "The remaining notes are on the crystal's structure and ground state.", "Another structure of this formula, one from OQMD in space group P2_1/c, lies 60 meV per atom below the crystal.", "The magnetic order is undecided, since the lowest states are too close to rank with confidence. DFT often gives a metal weak moments that the real one lacks, so this one's may not be real."]}, "run_times": {"this_property": ["r²SCAN single point with band energies, 17 runs (6 atoms, 960 k-points, spin-polarised): from 15 s (bands at 442 k-points) to 89 s (bands at 1,076 k-points) on 16 vCPUs, summing to 12 min.", "BoltzTraP2, band interpolation and Boltzmann transport, 3 runs (6 atoms): from 5 s (6 bands, 442 irreducible k-points) to 57 s (7 bands, 3,121 irreducible k-points) on 4 vCPUs (Intel Xeon), summing to 70 s.", "BoltzTraP2, band interpolation and Boltzmann transport (6 atoms, 7 bands, 9,684 irreducible k-points): 3.9 min on 32 vCPUs (AMD EPYC).", "Together these used 5.4 vCPU-hours."]}}